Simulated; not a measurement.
{"formula": "AuSn4", "space_group": "Ccce", "property": "dilute substitutional solute", "of": {"solute": "Ta"}, "method": {"name": "r²SCAN supercell, relaxed in a fixed cell and corrected for its strain", "program": "dft", "known_error": "In pure non-magnetic metals, plain r²SCAN missed 22 measured heats of solution by 0.13 eV on average and up to 0.5, 32 changes of volume by 0.6 Å³ and up to 3.8, with transition metals' the worst, and 18 bindings with a vacancy by 0.07 eV and up to 0.2, and all three heats at saturation were 0.3 to 0.7 eV too high; no compound was checked."}, "notes": ["One atom of Ta took the place of one of Au or Sn in a supercell of 60 atoms that repeats every 11.9 Å, and the atoms were relaxed in the fixed cell. Each of two unlike sites was calculated.", "The values leave out spin–orbit coupling.", "The remaining notes are on the crystal's structure and ground state.", "r²SCAN puts grey tin, the reference for Sn, about 0.1 eV per atom too far below white tin, the metal (against the real difference in Mehl et al., arXiv:2010.07168). So a metal's formation energy can be about 0.1 eV too high for each Sn atom, as our fit to measured intermetallics also finds, with a wide scatter. That changes its energy above the hull only where elemental Sn is a competing phase."], "values": {"replaces": "Au", "heat_of_solution_from_its_element_eV": 0.96, "chemical_potential_of_the_replaced_atom_for_that_heat_from_its_element_eV": -0.29, "heat_of_solution_at_saturation_eV": 1.07, "change_of_volume_Å3_per_solute_atom": -1.6}, "structure": {"origin_choice": 2, "cell": {"a": 6.577, "b": 11.854, "c": 6.538}, "sites": [["Au", "4a", 0, 0.25, 0.25], ["Sn", "16i", 0.1647, 0.1194, 0.5852]], "relaxed_in": "r²SCAN", "starting_structure": "a calculated one from the Materials Project"}, "ground_state": {"method": "r²SCAN", "program": "dft", "energy_above_hull_meV_per_atom": 85, "magnetic_order": "none"}, "notes_on_the_results": {"notes": ["Its heat of solution on Au is 0.96 eV, counted from bcc Ta (space group Im-3m). By these energies the host lies above a mixture of other phases, and so can't grow in equilibrium. The conditions that those would set stand in for its growth, with a chemical potential, counted from the element at 0 K, of −0.29 eV for Au. The heat would be 1.32 eV on Sn. At saturation the heat on Au is 1.07 eV, with chemical potentials, counted from the elements at 0 K, of −0.11 eV for Ta and −0.29 eV for Au, in equilibrium with elemental Sn, solid Au₂Sn₃ from our own calculations and solid Ta₁₃Sn₃ from our own calculations. That heat depends on how stable solid Au₂Sn₃ and solid Ta₁₃Sn₃ really are, for which only a predicted structure was used. The higher the heat at saturation, the less dissolves. The host lies 85 meV per atom above its competing phases of other formulas, and is taken as level with them for the chemical potentials, which is a convention: setting them by the host and some of those phases could move a heat by many times that much.", "With the Ta on Au, relaxing moves the nearest atoms: 8 Sn by 0.04 Å inwards. The Ta stays on the site, and as nearest neighbours has 8 Sn at 2.86 Å. By the cell's stress and the host's bulk modulus, each atom of Ta would shrink the crystal by 1.6 Å³, or 6% of a mean atom's volume. The Ta has next to no moment.", "On Sn the Ta would change the volume by −7.3 Å³, ends 0.64 Å off the site, and has 2 Au at 2.81 to 2.85 Å and 7 Sn at 2.89 to 3.31 Å.", "No site between the atoms was calculated. Each cell was relaxed again after the Ta had been pushed 0.3 Å off its place, so that no symmetry could hold it. That gained no more than 0.02 eV. A lower form may still have been missed. Zero-point motion and the entropy of vibrations are left out."]}, "run_times": {"this_property": ["Choice of a supercell: 2 s on 16 vCPUs (AMD EPYC).", "r²SCAN single point, 7 runs: from 15 s (10 atoms, 750 k-points) to 7.6 min (60 atoms, 5×5×5 k-mesh) on 16 vCPUs (AMD EPYC), summing to 17 min.", "r²SCAN relaxation in a fixed cell, 6 runs (60 atoms, 16 k-points): from 79 s (4 steps) to 5.5 min (12 steps) on 16 vCPUs (AMD EPYC), summing to 16 min.", "Together these used 8.7 vCPU-hours.", "Its runs, timed or not, include those on the perfect crystal, but not any shared ones behind its elements' energies and its competing phases."]}}